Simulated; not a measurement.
{"formula": "Gd3AlO6", "space_group": "Cmc2_1", "property": "surface energy and band edges", "of": {"face": "(2 2 1)", "terminations": ["2 O, with O at 0.27 Å and GdAlO2 at 0.49 Å beneath it as cut", "O, with O at 0.25 Å and O at 0.45 Å beneath it as cut"]}, "method": {"name": "r²SCAN on a slab", "program": "dft"}, "notes": ["The cut breaks 15.1 Gd–O (2.23 to 2.63 Å) and 1.1 Al–O (1.78 Å) bonds per nm², for the two new faces together.", "The slab's two sides differ, so its energy and stress are their means, and any pair of numbers is in the order of the terminations.", "The slab is bare and stoichiometric. A learned potential (PET-OMat, with Tb for Gd) chose its cut.", "The remaining notes are on the crystal's structure and ground state.", "The gap in r²SCAN is typically 20 to 30% too narrow, by our tests.", "r²SCAN can choose the wrong magnetic order, or give one to a crystal that really has none."], "caution": "Some of these results are doubtful; see the notes after them.", "values": {"mean_surface_energy_J_per_m2": null, "ionisation_energy_eV": null, "electron_affinity_eV": null}, "structure": {"cell": {"a": 8.952, "b": 11.218, "c": 5.43}, "sites": [["Gd", "4a", 0, 0.1042, 0], ["Gd", "8b", 0.1923, 0.3938, 0.0432], ["Al", "4a", 0, 0.3062, 0.5801], ["O", "4a", 0, 0.2862, 0.2572], ["O", "4a", 0, 0.454, 0.7], ["O", "8b", 0.1518, 0.2393, 0.7399], ["O", "8b", 0.16, 0.0143, 0.2737]], "relaxed_in": "r²SCAN", "starting_structure": "a calculated one from the Open Quantum Materials Database", "slab": {"atoms": 120, "thickness_A": 17.6, "surface_cell": {"a": 7.18, "b": 13.02, "gamma": 83.0}}}, "ground_state": {"method": "r²SCAN", "program": "dft", "energy_above_hull_meV_per_atom": 12, "magnetic_order": "ferrimagnetic", "kind_of_order_is_decided_in_this_method": false}, "notes_on_the_results": {"notes": ["As cut, the slab has an electric field inside, from a polar cut or from charge that passes between its sides, and it wasn't relaxed. Another termination of this face needn't have one. Such a field tilts a slab's levels, and makes its energy depend on its thickness. So its figures are unreliable, and none is given as a value.", "The remaining notes are on the crystal's structure and ground state.", "The magnetic order is undecided, since the lowest states are too close to rank with confidence.", "The gap depends on the order: in r²SCAN and on the same k-points, another state, with opposed spins and no net moment, has a gap that is 0.08 eV wider."], "on_the_method": {"known_error": "None applies, since it gives no value."}}, "run_times": {"this_property": ["The learned potential PET-OMat, first guess at the structure, which DFT may not use (20 atoms): 14 s on 4 vCPUs (Intel Xeon).", "The learned potential PET-OMat, screening and relaxations of candidate slabs, 5 runs: from 71 s (at most 96 atoms, 1 face) to 8.1 min (at most 96 atoms, 11 faces) on 16 vCPUs, summing to 23 min.", "r²SCAN relaxation in a fixed cell (40 atoms, 9 k-points, spin-polarised, cell with vacuum, 7 steps): 5 s on one H100 GPU.", "r²SCAN single point, 2 runs (spin-polarised): 54 s (20 atoms, 48 k-points) and 92 s (40 atoms, 12 k-points, cell with vacuum) on 4 vCPUs.", "r²SCAN relaxation in a fixed cell, 2 runs (spin-polarised, cell with vacuum): 70 s (60 atoms, 9 k-points, 6 steps) and 3.8 min (80 atoms, 4 k-points, 11 steps) on 16 vCPUs (AMD EPYC).", "r²SCAN single point, 7 runs (spin-polarised): from 20 s (40 atoms, 6 k-points, cell with vacuum) to 7.8 min (120 atoms, 6 k-points, cell with vacuum) on 16 vCPUs (AMD EPYC), summing to 19 min.", "r²SCAN single point, 2 runs (20 atoms, 54 k-points, spin-polarised): 48 to 68 s each on 4 vCPUs (AMD EPYC).", "r²SCAN single point (120 atoms, 40 k-points, spin-polarised, cell with vacuum): 31 min on 32 vCPUs (Intel Xeon).", "r²SCAN single point with band energies (60 atoms, 12 k-points, bands at 22 k-points, spin-polarised, cell with vacuum): 2.5 min on 16 vCPUs (AMD EPYC).", "r²SCAN single point with band energies (20 atoms, 36 k-points, bands at 1 k-point, spin-polarised): 28 s on 4 vCPUs (AMD EPYC).", "HSE06 single point with band energies (20 atoms, 36 k-points, bands at 1 k-point, spin-polarised): 60 s on 16 vCPUs (AMD EPYC).", "HSE06 single point (40 atoms, 6 k-points, spin-polarised, cell with vacuum): 2.0 min on 16 vCPUs (AMD EPYC).", "Together these used 31 vCPU-hours and 5 s of an H100.", "These runs were for 4 cuts of its faces together."]}}